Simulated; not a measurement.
{"film": "amorphous ZrSiO₄", "gas": "N₂", "method": "Plane-wave PAW DFT in VASP 6.6.1, at Γ, in fixed periodic cells with one neutral molecule or atom of the gas. The learned potential PET-MAD-S 1.6, with D3, proposed the sites and paths, and chose the optimiser's steps. Any structure here was then relaxed on r²SCAN+rVV10's own forces, with a cutoff of 400 eV and VASP's standard PAW datasets for most non-metals. Those settings also gave the vibrations, and leave multiple bonds such as N₂'s about 1% too long. Energies are single points at those structures, with more accurate datasets and a cutoff of 600 eV, in r²SCAN+rVV10, rev-vdW-DF2, PBE0-D3(BJ) and r²SCAN. The last lacks long-range dispersion, and any of them may prefer another site or path than the first's. Spin is assumed to be absent. Energies have no zero-point or thermal term, unless they say so.", "cells": "The film is modelled by 6 periodic cells, with no surface, which were chosen from 8 for a low energy, a wide gap and few dangling bonds. First the learned potential PET-MAD-S 1.6 quenched them from the melt at a median of about 70 K/ps, with springs to keep hot anions from pairing. r²SCAN, in an earlier build of our DFT code, then aged each by keeping whichever of over 100 local disturbances lowered it, and r²SCAN+rVV10 relaxed it to zero stress. This case tried 5 of them, with their atoms relaxed again in VASP.", "check_against_measurements": "This case has no verdict of its own. r²SCAN+rVV10's medians, with zero-point energy, were compared with measurements by marks that were set beforehand. Plain, melt-quenched amorphous SiO₂ passes, against silica glass. For He, Ne, H₂, O₂, Ar and N₂ the barriers to diffusion are off by 0.11 eV (14%) on average, and the permeabilities, at 200 to 1,000 °C, by a factor of 5. With Kr too, the permeabilities' activation energies are off by 0.16 eV (19%). Ar's barriers are too high, and O₂'s and N₂'s too low. SiO₂ of ordinary density that was built by bond switching is too open: its permeabilities are about 30 times too high, and their activation energies just miss their mark of 25%. A looser set of four barriers to diffusion, whose real films may differ from these cells, is off by 44%, and misses its mark of 35%. He's in amorphous ZrSiO₄ is within 1%, and water's is too low by under 10% in SiO₂ and by about a quarter in porous SiCOH, but H₂'s in hydrogenated carbon is six times too high. Against membranes that probably have pores or defects, with no mark, the activation energies of He and H₂ in SiC:H are six to eight times too high, and in the most methylated SiCOH, He's is about 20% too high and CO₂'s a third of the measured one. So a deposited film may pass a gas far more easily than these cells do.", "known_errors": "These are of the barrier to permeation in r²SCAN+rVV10, with percentages of the values' mean size. A case's cells scatter by 0.42 eV (37%) on average, as a standard deviation, so a median of five is itself rough. In cells of 22 films, nearly all of light elements, eight k-points or single points in a second code (our DFT code) each moved it by under 0.01 eV (under 1%) on average. Relaxing at the final settings moved it by 0.02 eV (1%), mostly through one cell that fell by a fifth. In the learned potential, eight copies of the cell with one molecule lowered it by 0.04 eV (3%) on average, and by up to 0.12 eV, in the 20 that converged. A harder search from another seed gave the same value, to 0.03 eV, in 24 of 28 cells, a lower one in two, a higher one in one, and no path in one. ", "film_alone": {"atoms_in_a_cell": {"O": 72, "Si": 18, "Zr": 18}, "density_g_per_cm3": 3.84, "median_gap_at_Γ_eV": {"r²SCAN+rVV10": 4.34, "rev-vdW-DF2": 3.85, "PBE0-D3(BJ)": 6.26, "r²SCAN": 4.35}}, "definitions": "A cell's path is the lowest that was found on which the gas can go on without end, in any one direction, through the periodic film. A window is a narrow place between two voids, and a top is a maximum of the energy along a path. The barrier to permeation is the highest top's energy minus the free gas's, and is negative where the whole path lies below that. The barrier to diffusion is that top's energy minus the cell's lowest site's, for a gas that has come to equilibrium among the sites. The gas has to stay whole, with no new covalent bond, though it may bind to a metal's ion, and H₂O, NH₃, HF and H₂ to any cation. Nothing here includes pinholes, cracks, grain boundaries, pores wider than a cell or transport after a reaction, any of which can carry far more in a real film. The potential searched the windows, dropping any hop in which the gas reacts, and it alone shows that a path joins up. DFT converged those of its tops that could be the highest, and their rivals, and then relaxed to both sides of the highest. A ring is a loop of the film's bonds at that top. The gas is followed in straight lines from the top to the minima on both sides, and may cross the smallest ring well before or after the top, which counts only if that ring is still whole. A larger ring is also named if one was found around the gas at the top. A top's lowest vibration is taken for the one along the path, and is left out. The gas's vibrations are harmonic, with the film held. One whose force constant is negative or under 0.05 eV/Å² is listed as soft, and is raised to that wherever it's used. The film's strain energy is that of its atoms as they stand, with the gas taken away, minus the relaxed film's. Two of the film's atoms count as bonded up to 0.33 Å beyond their covalent radii's sum, but not a metal to a metal, Si or Ge, nor two cations that only share an edge. A bond is listed as broken or made only if their distance also changes by more than 0.5 Å.", "cells_with_a_value": 5, "doubts": ["Some of these results are doubtful; see the notes after them."], "median_barrier_to_permeation_eV": {"r²SCAN+rVV10": 2.15, "rev-vdW-DF2": 2.32, "PBE0-D3(BJ)": 2.36, "r²SCAN": 2.49}, "methods_with_dispersion_agree_on_that": {"on_the_sign": true, "spread_eV": 0.21, "as_a_percent_of_r²SCAN+rVV10's": 10}, "median_barrier_to_diffusion_eV": {"r²SCAN+rVV10": 2.18, "rev-vdW-DF2": 2.18, "PBE0-D3(BJ)": 2.2, "r²SCAN": 2.2}, "r²SCAN+rVV10's_medians_with_the_gas's_zero-point_energy_eV": {"permeation": 2.23, "diffusion": 2.19}, "rough_permeability": {"about": "By transition-state theory at each cell's highest top alone: (kT/h) × (q_top/q_gas) × exp(−E/kT) × L²/(3V) ÷ RT. E is the barrier to permeation with no zero-point energy, L the path's repeat and V the cell's volume. q_top is the partition function of the gas's vibrations there, less the lowest, and q_gas the free ideal gas's in a unit volume, both from the bottoms of their wells. Every method takes r²SCAN+rVV10's vibrations. For a dilute gas, the flux through a film is this times the difference in pressure, divided by the thickness. It leaves out other paths and tops, tunnelling, the film's own motion and any change in the film on heating. It's therefore uncertain by a power of ten at best, and by many where the barrier is high, the film is cold or the cells differ.", "median_log10_of_mol_per_m_s_Pa": {"25 °C": {"r²SCAN+rVV10": -53.2, "rev-vdW-DF2": -56.0, "PBE0-D3(BJ)": -56.8, "r²SCAN": -58.9}, "200 °C": {"r²SCAN+rVV10": -39.4, "rev-vdW-DF2": -41.2, "PBE0-D3(BJ)": -41.6, "r²SCAN": -43.0}, "400 °C": {"r²SCAN+rVV10": -32.3, "rev-vdW-DF2": -33.6, "PBE0-D3(BJ)": -33.9, "r²SCAN": -34.9}, "900 °C": {"r²SCAN+rVV10": -25.1, "rev-vdW-DF2": -25.8, "PBE0-D3(BJ)": -26.0, "r²SCAN": -26.5}}, "r²SCAN+rVV10's_in_each_cell": {"25 °C": [-53.2, -59.8, -63.0, -49.4, -38.0], "200 °C": [-39.4, -43.4, -45.5, -36.9, -29.5], "400 °C": [-32.3, -35.0, -36.6, -30.5, -25.2], "900 °C": [-25.1, -26.5, -27.6, -24.0, -20.7]}}, "by_cell": {"cell 1": {"search": "The potential tried 72 windows and relaxed 50 hops among 36 sites, in 39,420 force calls. The path repeats after 11.6 Å. DFT was run at 6 of its 13 tops, and at 6 of rival paths.", "highest_top": {"energy_above_the_free_gas_eV": {"r²SCAN+rVV10": 2.15, "rev-vdW-DF2": 2.32, "PBE0-D3(BJ)": 2.36, "r²SCAN": 2.49}, "r²SCAN+rVV10": {"it_is": "a structure that was relaxed across the path, where the energy was still rising", "zero-point_energy_above_the_free_gas's_eV": 0.08, "gas's_wavenumbers_per_cm": [240, 320, 340, 440, 2390], "gas's_bonds_Å": [1.118], "nearest_contacts_Å": "N···O 2.21, N···O 2.34, N···Zr 2.40, N···O 2.41, N···O 2.46, N···Zr 2.46", "gas's_Bader_charge": -0.17, "from_its_centre_to_the_untouched_film's_nearest_atom_Å": 1.91, "film's_largest_move_Å": "O 1.99", "film's_strain_energy_eV": 1.19, "part_of_that_which_stays_once_the_film_is_relaxed_without_the_gas_eV": 0.18, "film's_bonds_changed": {"broken": {"Zr–O": 5}, "made": {"Zr–O": 3}}, "gas's_atoms_from_its_centre_Å": "N -0.08 -0.09 0.55; N 0.08 0.09 -0.55", "film's_atoms_within_4_Å_of_that_centre": "O 1.17 -1.78 -1.02; O -1.46 1.82 -0.90; Zr 0.80 -2.37 0.83; O 1.04 1.62 1.82; O -1.91 -0.93 -1.75; O -1.92 1.12 1.64; Zr -0.23 0.49 2.87; Si -2.60 1.58 0.25; Zr -1.04 0.54 -2.84; O 1.24 -1.30 2.52; O 0.74 1.87 -2.38; Zr -0.08 3.38 -1.19; O -1.03 -3.08 1.78; O 0.24 -0.72 -3.69; O -0.60 3.74 0.86; O -3.79 0.78 -0.49; Zr 1.50 -2.22 -2.87; Si -2.96 -2.12 -1.51; O 3.32 0.24 2.18"}}, "barrier_to_diffusion_eV": {"r²SCAN+rVV10": 1.97, "rev-vdW-DF2": 2.01, "PBE0-D3(BJ)": 2.16, "r²SCAN": 1.99}}, "cell 2": {"search": "The potential tried 72 windows and relaxed 38 hops among 35 sites, in 32,564 force calls. The path repeats after 11.0 Å. DFT was run at 2 of its 4 tops, and at 0 of rival paths.", "highest_top": {"energy_above_the_free_gas_eV": {"r²SCAN+rVV10": 2.57, "rev-vdW-DF2": 2.72, "PBE0-D3(BJ)": 2.56, "r²SCAN": 2.88}, "r²SCAN+rVV10": {"it_is": "a converged saddle", "zero-point_energy_above_the_free_gas's_eV": 0.06, "gas's_wavenumbers_per_cm": [150, 210, 300, 390, 2480], "gas's_bonds_Å": [1.112], "nearest_contacts_Å": "N···O 2.41, N···O 2.44, N···O 2.53, N···O 2.63, N···O 2.65, N···Si 2.72", "gas's_Bader_charge": -0.04, "from_its_centre_to_the_untouched_film's_nearest_atom_Å": 1.59, "film's_largest_move_Å": "O 0.88", "film's_strain_energy_eV": 1.39, "film's_bonds_changed": "none", "gas's_atoms_from_its_centre_Å": "N 0.40 -0.29 0.25; N -0.40 0.29 -0.25", "film's_atoms_within_4_Å_of_that_centre": "O -1.71 -1.06 1.25; O 1.93 1.21 -0.91; O -0.94 -1.95 -1.31; O 0.41 2.40 1.10; Si -1.59 -2.25 0.16; Si 1.18 2.51 -0.36; O -0.22 2.78 -1.17; Si 2.21 0.13 -2.08; O 0.88 -0.20 -2.97; O 2.69 -1.21 -1.31; O 1.58 -0.71 2.80; Zr -0.13 -1.73 2.80; O -0.53 -3.18 0.97; O -2.77 1.54 1.69; Zr -1.69 3.13 0.68; O -1.02 0.09 3.54; Si -0.42 -3.07 -2.31; Zr -2.98 -0.16 2.60"}}, "barrier_to_diffusion_eV": {"r²SCAN+rVV10": 2.76, "rev-vdW-DF2": 2.81, "PBE0-D3(BJ)": 2.73, "r²SCAN": 2.79}, "the_step_across_that_top_in_r²SCAN+rVV10": {"gas's_move_Å": 5.6, "film's_largest_move_Å": 1.1, "smallest_ring_found_that_the_gas_passes_through": "Zr₃Si₄O₇", "top_above_the_minima_on_its_two_sides,_at_the_relaxations'_settings_eV": [2.78, 1.1]}}, "cell 3": {"search": "The potential tried 72 windows and relaxed 21 hops among 32 sites, in 26,753 force calls. The path repeats after 10.9 Å. DFT was run at 1 of its 4 tops, and at 4 of rival paths.", "highest_top": {"energy_above_the_free_gas_eV": {"r²SCAN+rVV10": 2.73, "rev-vdW-DF2": 2.78, "PBE0-D3(BJ)": 2.92, "r²SCAN": 3.08}, "r²SCAN+rVV10": {"it_is": "a converged saddle", "zero-point_energy_above_the_free_gas's_eV": 0.07, "gas's_wavenumbers_per_cm": [220, 280, 370, 410, 2350], "gas's_bonds_Å": [1.124], "nearest_contacts_Å": "N···O 2.26, N···O 2.43, N···O 2.43, N···Zr 2.48, N···O 2.55, N···O 2.58", "gas's_Bader_charge": -0.13, "from_its_centre_to_the_untouched_film's_nearest_atom_Å": 1.85, "film's_largest_move_Å": "O 0.70", "film's_strain_energy_eV": 1.15, "film's_bonds_changed": "none", "gas's_atoms_from_its_centre_Å": "N 0.42 0.34 0.15; N -0.42 -0.34 -0.15", "film's_atoms_within_4_Å_of_that_centre": "O 0.79 -1.84 -1.33; Zr -1.43 1.94 0.55; O 0.10 -1.73 1.77; O -0.37 2.41 -1.11; O -2.59 0.73 -0.42; Si 1.35 -0.72 -2.32; O 0.24 0.39 -2.74; O -1.56 0.50 2.31; Zr 1.53 -2.40 0.56; Si -0.58 -0.73 2.80; O 0.35 2.39 1.71; O 2.65 0.09 -1.62; Si 0.12 2.01 -2.59; O 3.06 -0.96 1.16; O 2.44 2.39 -0.11; O -2.29 -1.17 -2.32; Si -3.32 -0.24 -1.45; Si 1.62 3.18 1.02; O 0.60 0.04 3.70; Si 3.41 1.46 -1.01"}}, "barrier_to_diffusion_eV": {"r²SCAN+rVV10": 2.47, "rev-vdW-DF2": 2.36, "PBE0-D3(BJ)": 2.63, "r²SCAN": 2.48}, "the_step_across_that_top_in_r²SCAN+rVV10": {"gas's_move_Å": 4.2, "film's_largest_move_Å": 1.1, "smallest_ring_found_that_the_gas_passes_through": "Zr₂Si₃O₅", "top_above_the_minima_on_its_two_sides,_at_the_relaxations'_settings_eV": [0.74, 2.17]}}, "cell 4": {"search": "The potential tried 71 windows and relaxed 14 hops among 36 sites, in 21,366 force calls. The path repeats after 11.2 Å. DFT was run at 2 of its 5 tops, and at 0 of rival paths.", "highest_top": {"energy_above_the_free_gas_eV": {"r²SCAN+rVV10": 1.93, "rev-vdW-DF2": 2.0, "PBE0-D3(BJ)": 2.12, "r²SCAN": 2.29}, "r²SCAN+rVV10": {"it_is": "a converged saddle", "zero-point_energy_above_the_free_gas's_eV": 0.07, "gas's_wavenumbers_per_cm": [230, 240, 340, 360, 2450], "gas's_bonds_Å": [1.115], "nearest_contacts_Å": "N···O 2.46, N···O 2.48, N···O 2.60, N···O 2.60, N···O 2.64, N···Si 2.64", "gas's_Bader_charge": -0.06, "from_its_centre_to_the_untouched_film's_nearest_atom_Å": 1.69, "film's_largest_move_Å": "O 0.89", "film's_strain_energy_eV": 0.77, "film's_bonds_changed": "none", "gas's_atoms_from_its_centre_Å": "N -0.04 -0.55 -0.05; N 0.04 0.55 0.05", "film's_atoms_within_4_Å_of_that_centre": "O -0.33 -0.43 -2.48; O 0.29 0.43 2.51; O 2.24 -0.57 -1.30; O -2.24 0.68 1.37; Si 1.75 -0.15 2.08; Si -1.28 0.04 2.50; O 1.78 -1.65 1.45; O -2.22 1.21 -1.27; Si -1.06 1.02 -2.42; Si 1.11 -1.18 -2.34; O 2.49 0.98 1.22; O -1.33 -1.55 2.18; O 0.08 2.15 -2.10; Si -2.66 1.77 0.29; O -1.65 -2.75 -0.87; O 0.98 -2.77 -2.09; O -2.15 3.22 0.70; Si 3.67 -1.25 -0.84"}}, "barrier_to_diffusion_eV": {"r²SCAN+rVV10": 2.18, "rev-vdW-DF2": 2.18, "PBE0-D3(BJ)": 2.2, "r²SCAN": 2.2}, "the_step_across_that_top_in_r²SCAN+rVV10": {"gas's_move_Å": 5.6, "film's_largest_move_Å": 1.0, "smallest_ring_found_that_the_gas_passes_through": "ZrSi₆O₇", "top_above_the_minima_on_its_two_sides,_at_the_relaxations'_settings_eV": [0.43, 2.01]}}, "cell 5": {"search": "The potential tried 71 windows and relaxed 12 hops among 34 sites, in 16,425 force calls. The path repeats after 11.8 Å. DFT was run at 1 of its 5 tops, and at 0 of rival paths.", "highest_top": {"energy_above_the_free_gas_eV": {"r²SCAN+rVV10": 1.29, "rev-vdW-DF2": 1.47, "PBE0-D3(BJ)": 1.39, "r²SCAN": 1.64}, "r²SCAN+rVV10": {"it_is": "a converged saddle", "zero-point_energy_above_the_free_gas's_eV": 0.05, "gas's_wavenumbers_per_cm": [130, 210, 240, 300, 2490], "gas's_bonds_Å": [1.112], "nearest_contacts_Å": "N···O 2.45, N···O 2.60, N···O 2.66, N···O 2.75, N···O 2.78, N···Si 2.95", "gas's_Bader_charge": -0.04, "from_its_centre_to_the_untouched_film's_nearest_atom_Å": 1.87, "film's_largest_move_Å": "O 1.32", "film's_strain_energy_eV": 0.84, "film's_bonds_changed": {"broken": {"Zr–O": 1}, "made": {"Zr–O": 3}}, "gas's_atoms_from_its_centre_Å": "N 0.55 -0.05 0.07; N -0.55 0.05 -0.07", "film's_atoms_within_4_Å_of_that_centre": "O -0.85 -1.20 2.02; O 0.29 0.34 -2.58; O -0.08 2.48 -0.85; O 0.45 -2.83 0.14; O 1.28 1.92 1.85; Si 0.02 -2.49 1.63; Si 0.02 1.95 -2.36; O 2.66 -0.81 -1.91; Si 1.54 -0.56 -3.05; Zr 0.59 3.48 0.78; Zr -2.78 -0.72 2.28"}}, "barrier_to_diffusion_eV": {"r²SCAN+rVV10": 1.07, "rev-vdW-DF2": 1.06, "PBE0-D3(BJ)": 1.16, "r²SCAN": 1.12}, "the_step_across_that_top_in_r²SCAN+rVV10": {"gas's_move_Å": 4.9, "film's_largest_move_Å": 0.2, "smallest_ring_found_that_the_gas_passes_through": "Zr₅Si₄O₉", "top_above_the_minima_on_its_two_sides,_at_the_relaxations'_settings_eV": [0.87, 0.89]}}}, "notes_on_the_results": {"doubts": ["The relaxations from the two sides of cell 1's highest top ended in about the same place, so DFT hasn't shown what it joins.", "At cell 1's highest top, no saddle was accepted, and the energy was still rising along the proposed direction, so that value could be too low or too high."]}, "run_times": ["r²SCAN+rVV10 relaxation and vibrations of the free gas, in VASP (2 atoms): 443 s on 16 vCPUs (Intel Xeon).", "single points in r²SCAN+rVV10, then rev-vdW-DF2, then r²SCAN, then PBE0-D3(BJ), in VASP, 16 runs (2 to 110 atoms): 156 to 3,553 s each on 16 vCPUs (AMD EPYC, Intel Xeon).", "r²SCAN+rVV10 relaxation of the film alone, in VASP, 12 runs (108 atoms): 250 to 1,073 s each on 16 vCPUs (AMD EPYC, Intel Xeon).", "the search for sites and paths with the learned potential PET-MAD-S 1.6, 5 runs (110 atoms): 2,539 to 6,148 s each on 16 vCPUs (AMD EPYC, Intel Xeon).", "r²SCAN+rVV10 relaxation of the gas at a site, in VASP, 13 runs (110 atoms): 192 to 586 s each on 16 vCPUs (AMD EPYC, Intel Xeon).", "r²SCAN+rVV10 search for the saddle at a top, in VASP, 22 runs (110 atoms): 512 to 4,071 s each on 16 vCPUs (AMD EPYC, Intel Xeon).", "r²SCAN+rVV10 relaxations from both sides of the highest top, in VASP, 5 runs (110 atoms): 1,282 to 4,539 s each on 16 vCPUs (AMD EPYC, Intel Xeon).", "single points in r²SCAN+rVV10, in VASP, 10 runs (108 atoms): 277 to 525 s each on 16 vCPUs (AMD EPYC, Intel Xeon).", "r²SCAN+rVV10 vibrations of the gas in the held film, in VASP, 10 runs (110 atoms): 894 to 2,043 s each on 16 vCPUs (AMD EPYC, Intel Xeon)."]}